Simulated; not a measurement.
{"formula": "Cu3(PO4)F3", "space_group": "R3", "property": "spontaneous polarisation and its reversal", "method": {"name": "r²SCAN, with a search for a non-polar structure from which the Berry phase could be followed, at 0 K", "program": "The DFT code, with our own scripts for that search", "known_error": "The error of these figures isn't known, since our tests against measurement counted no such run."}, "notes": ["The search went on to far references, which take a large shear, or a shift of over 1.2 Å for some atom or 0.56 Å as a root mean square.", "Of four far references that were found, DFT was given only the two that a learned potential, PET-OMat, chose after relaxing each itself. No value here is the potential's.", "References were sought only in the cell of the crystal's magnetic order. An antipolar order that needs a larger cell wasn't tried, and could lie far lower, even below the crystal.", "The remaining notes are on the crystal's structure and ground state.", "r²SCAN can choose the wrong magnetic order, or give one to a crystal that really has none."], "caution": "Some of these results are doubtful; see the notes after them.", "values": {"spontaneous_polarisation_μC_per_cm2": null, "switching_barrier_upper_bound_meV_per_atom": null, "polar_well_depth_upper_bound_meV_per_atom": null, "ideal_switching_field_upper_bound_MV_per_cm": null}, "structure": {"cell": {"a": 11.045, "c": 4.484}, "sites": [["Cu", "9b", 0.0329, 0.187, 0], ["P", "3a", 0, 0, 0.5496], ["O", "3a", 0, 0, 0.1938], ["O", "9b", 0.0408, 0.8932, 0.6586], ["F", "9b", 0.1311, 0.3833, 0.9486]], "relaxed_in": "r²SCAN", "starting_structure": "a calculated one from the Open Quantum Materials Database"}, "ground_state": {"method": "r²SCAN", "program": "dft", "energy_above_hull_meV_per_atom": 127, "magnetic_order": "antiferromagnetic"}, "notes_on_the_results": {"notes": ["Those differ slightly, which adds to the error of any difference between the runs, and can by itself fail a check.", "No firm polarisation or barrier is given. The reference is a non-polar structure halfway to the reversed crystal, but it came out with no gap, or one under 0.15 eV, which in a magnet may be a failing of the calculation. Followed across the little gap that is left, its path gives a polarisation of 67.3 μC/cm² along −c and a barrier of 412 meV per atom, which are too unsure to be given as values. Each atom is taken straight to a nearby place of its kind in the reversed copy, so routes on which a group turns far, and most on which layers slide, aren't tried.", "Relaxed with its symmetry held, the reference has space group R32, and came out 412 meV per atom above the crystal.", "With its own axes and origin, it has a = 11.152 Å and c = 4.965 Å, with Cu at 9d (0.1661, 0, 0), P at 3b (0, 0, 0.5), O at 3a (0, 0, 0), O at 9e (0.8668, 0, 0.5) and F at 9e (0.4426, 0, 0.5).", "The reference lies so high that it says little of how firmly the crystal is polar, and no depth is given for the polar well.", "A far one, in space group R32, lies 482 meV per atom above the crystal. It gives no polarisation, since it came out with no gap, or one under 0.15 eV, which in a magnet may be a failing of the calculation.", "A far one, in space group R32, lies 499 meV per atom above the crystal. It gives no polarisation, since it came out with no gap, or one under 0.15 eV, which in a magnet may be a failing of the calculation.", "A path with a barrier of over 300 meV per atom doesn't show that a field could reverse the crystal.", "The remaining notes are on the crystal's structure and ground state.", "Without a U, the gap in r²SCAN of a compound with moments on an open d shell can be several times too narrow."]}, "run_times": {"this_property": ["r²SCAN relaxation, 10 runs (22 atoms): from 22 s (256 k-points, spin-polarised, 2 steps) to 1.9 min (5×5×5 k-mesh, spin-polarised, 7 steps) on 16 vCPUs, summing to 7.6 min.", "r²SCAN single point with band energies, 3 runs (22 atoms, 275 k-points, spin-polarised): from 47 s (bands at 12 k-points) to 99 s (bands at 104 k-points) on 16 vCPUs (Intel Xeon), summing to 3.2 min.", "r²SCAN single point with Berry-phase polarisation (22 atoms, 4×4×4 k-mesh, spin-polarised): 95 s on 4 vCPUs (AMD EPYC).", "r²SCAN single point with Berry-phase polarisation (22 atoms, 4×4×4 k-mesh, spin-polarised): 1.9 min on 16 vCPUs (Intel Xeon).", "r²SCAN single point with Berry-phase polarisation, 10 runs (22 atoms, 4×4×4 k-mesh, spin-polarised): 12 to 24 s each on 16 vCPUs (Intel Xeon), summing to 2.8 min.", "The learned potential PET-OMat, screening of polarisation-switching paths (22 atoms, 4 paths): 60 s on 4 vCPUs (AMD EPYC).", "r²SCAN single point (22 atoms, 392 k-points): 30 s on 16 vCPUs (Intel Xeon).", "Together these used 4.5 vCPU-hours."]}}